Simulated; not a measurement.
{"formula": "Fe3Ni3Rh2", "space_group": "Pmmm", "property": "orbital make-up of the electronic states", "method": {"name": "r²SCAN, with Löwdin's projections of the states", "program": "our DFT code", "known_error": "In our tests on 61 crystals, our DFT code and VASP agreed within 0.05 eV on a centre and 1 point on a share nine times in ten, but another choice of orbitals often changes a share by 10 to 60% of itself, and typically moves a centre by 0.1 eV, or by 0.3 for an early metal's d and 0.7 for a metal's p."}, "notes": ["Our DFT code projects the states on free atoms' orbitals, made orthogonal by Löwdin's method, and our own script averages over energy, so counts and shares are approximate.", "A shell's centre is the mean energy of the middle 80% of its filled states, over all its element's atoms, and its marks are the means around their 10% and 90% points. Its count includes its share of the bonds, so a formally empty shell has one too.", "Energies are from the Fermi level, and states are counted down to −12 eV. A shell may have gaps between its marks, so its centre is a mean and needn't be a level. Weight in a distant band can pull a mark far out, and the centre too.", "Densities of states are of both spins, and are converged to about 5%, except beside narrow peaks and in dips. Those at the Fermi level are averaged over about 0.1 eV, so beside a steep edge they take in its tail.", "The rest of the states lies in shells that aren't named, such as most elements' outer s, or in no orbital, as between the atoms. Most metals' empty p shells aren't projected on, so their neighbours' counts and shares take in part of that weight.", "The remaining notes are on the crystal's structure and ground state.", "r²SCAN puts the magnetic metals Cr, Fe and Co too low in energy beside many of their compounds, so one that has been made can seem unstable, most of all where that element is among its competing phases.", "r²SCAN can give a metal moments that are too large, or that the real one lacks, and can choose the wrong order."], "caution": "The crystal's structure or ground state is in some doubt; see the notes after the results.", "values": {"filled_shells": {"Fe 3d": {"electrons_per_atom": 6.6, "centre_eV": -3.21, "lower_mark_eV": -5.1, "upper_mark_eV": -0.9}, "Ni 3d": {"electrons_per_atom": 8.8, "centre_eV": -2.12, "lower_mark_eV": -4.1, "upper_mark_eV": -0.7}, "Rh 4d": {"electrons_per_atom": 8.5, "centre_eV": -2.84, "lower_mark_eV": -5.1, "upper_mark_eV": -0.7}}, "states_at_the_fermi_level_per_eV_per_atom": 0.65, "mean_states_per_eV_per_atom_in_ranges_from_the_fermi_level": {"−1.5 to 0 eV": 1.58, "−0.3 to 0 eV": 0.89, "0 to 0.3 eV": 0.57, "0 to 1.5 eV": 0.74}, "shares_at_the_fermi_level_percent": {"Fe 3d": 36, "Ni 3d": 30, "Rh 4d": 18, "the rest": 15}, "states_at_the_fermi_level_per_eV_per_atom_of_its_element": {"Fe 3d": 0.63, "Ni 3d": 0.53, "Rh 4d": 0.47}}, "structure": {"cell": {"a": 3.66, "b": 3.723, "c": 7.112}, "sites": [["Fe", "1a", 0, 0, 0], ["Fe", "1c", 0, 0, 0.5], ["Fe", "1f", 0.5, 0.5, 0], ["Ni", "1h", 0.5, 0.5, 0.5], ["Ni", "2r", 0, 0.5, 0.2557], ["Rh", "2s", 0.5, 0, 0.2519]], "relaxed_in": "r²SCAN", "starting_structure": "a calculated one from the Alexandria database"}, "ground_state": {"method": "r²SCAN", "program": "our DFT code", "energy_above_hull_meV_per_atom": 77, "magnetic_order": "ferromagnetic"}, "notes_on_the_results": {"notes": ["Within 1.5 eV of the Fermi level the density of states, per eV and atom and averaged over about 0.1 eV, is highest (2.47) at −1.40 eV. Within 1.5 eV of the Fermi level it is lowest (0.56) at +0.15 eV.", "The remaining notes are on the crystal's structure and ground state.", "The ground state leaves out spin–orbit coupling, which is strong on Rh, and can change or remove the moments, and with them the order and any gap."]}, "run_times": {"this_property": ["Our DFT code, r²SCAN single point with density of states (8 atoms, 500 k-points, 2,916-point k-mesh for the density of states, spin-polarised): 58 s on 16 vCPUs (AMD EPYC)."]}}